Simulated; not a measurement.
{"material": "Ni(111) on HfO₂(001) (tetragonal zirconia structure)", "family": "metal films on oxides and halides", "design": {"metal": "Ni(111)", "substrate": "t-HfO2(001)"}, "interface": "Ni(111) on HfO₂(001) (tetragonal zirconia structure)", "metal_structure": "fcc", "model": "A clean film on a clean face, at 0 K. It is strained to a common cell with at least six of its atoms to a layer, and never to a smaller one or a multiple of that, even where the two lattices match, so it usually meets the face at many different sites. The work of adhesion is the work to part them, or twice the metal's surface energy if that is less. The contact angle follows from it by the Young–Dupré equation.", "method": "r²SCAN+rVV10 with PAW at 450 eV, in the DFT code. The learned potential PET-MAD searched for the face's reconstruction and the film's placing, and DFT relaxed the lowest that it found, with the ceramic's lower half held and the film's outer layers rigid. There is no dipole correction. Each material's crystal and surface energy, and an insulator's band edges, were calculated once beforehand, and aren't among this design's timed runs.", "check_against_measurements": {"summary": "The work of adhesion was compared with published wetting, mostly read at second hand (Harding 1970, Ogino 1973, Li 1992, Gladkikh 2015, and others). Nearly all is of liquid drops, whose works were divided by 0.78, the median ratio of the liquids' measured tensions to the calculated surface energies. On 46 pairs, changes were 0.73 J/m² off, against 0.84 for predicting none, but changes of substrate alone were no better than predicting none, and Fe, Co and Ni on silica came out about 1 J/m² too low. So the least change is supported only for a change of metal. A single contact angle, fitted to all pairs, does better, at 0.60. Pairs that reacted in the laboratory were left out, though some are allowed here, such as Ti on MgO. The angle was not scored, and the height and the barrier are unchecked. Three pairs that were found later, on Y₂O₃ and BaTiO₃, were missed by 0.4 to 0.6 J/m², and leave those figures nearly as they are. Only 16 of the listed crystals were compared, so the rest are unchecked, as are films of Sb, Bi and compounds.", "properties": {"work of adhesion": {"bar": "missed, with an error in a change of 0.73 J/m² where at most 0.45 was allowed, and 73% of signs right where 80% were needed", "least_change_taken_as_resolved": "0.8 J/m²"}}, "failed": {"a work of adhesion's change between two substrates": "an error in a change of 0.68 J/m², against a bar of 0.45 and 0.60 for predicting no change"}}, "warnings": ["The pair was screened for reactions by a potential with no spin, which can miss this metal's."], "work_of_adhesion_J_per_m2": 1.4, "work_to_part_J_per_m2": 1.4, "work_to_part_before_sides_relax_J_per_m2": 1.75, "work_to_part_by_PET_MAD_J_per_m2": 1.1, "given_back_as_sides_relax_J_per_m2": {"film": 0.06, "ceramic": 0.29}, "contact_angle_degrees": 116, "metal_surface_energy_J_per_m2": 2.47, "ceramic_surface_energy_mean_of_both_faces_J_per_m2": 1.74, "first_layer_above_highest_ceramic_atom_angstrom": 1.67, "first_layer_to_nearest_ceramic_atom": {"Ni–O": {"least_angstrom": 1.89, "mean_angstrom": 2.31, "film_atoms": 12, "film_atoms_near_the_least": 7, "near_means_within_angstrom": 0.35}, "Ni–Hf": {"least_angstrom": 2.78, "mean_angstrom": 3.06, "film_atoms": 12, "film_atoms_near_the_least": 9, "near_means_within_angstrom": 0.35}}, "in_the_top_angstrom_of_a_cell_of_the_bare_face": "1 O and 1 Hf", "area_angstrom2": 63.7, "film_principal_strains": [0.0295, -0.0094], "angle_as_laid_between_film_shortest_in_plane_bond_and_face_shortest_repeat_degrees": 14.0, "k_mesh": [5, 2, 1], "electron_barrier_with_HSE06_edges_eV": 2.0, "ceramic_HSE06_gap_on_its_mesh_eV": 6.36, "barrier_range_over_the_middle_atoms_eV": 0.52, "barrier_definition": "The bulk's HSE06 conduction edge, lined up on the electrostatic potential at the slab's middle atoms, less the slab's r²SCAN+rVV10 Fermi level. The range is the span of those atoms' line-ups. That span is between single sites of a thin, relaxed slab, and isn't the mean's error. In 173 test designs the innermost atoms alone moved the mean by at most about 0.25 eV.", "bulk_HSE06_and_r2SCAN_edges_seconds_on_16_CPUs": 11, "structure_relaxed_by_PET_MAD": {"cell_angstrom": [[3.569, 3.569, 0.0], [-7.137, 10.706, 0.0], [0.0, 0.0, 28.498]], "elements": ["O", "O", "O", "O", "O", "Hf", "Hf", "Hf", "Hf", "Hf", "O", "O", "O", "O", "O", "O", "O", "O", "O", "O", "Hf", "Hf", "Hf", "Hf", "Hf", "O", "O", "O", "O", "O", "O", "O", "O", "O", "O", "Hf", "Hf", "Hf", "Hf", "Hf", "O", "O", "O", "O", "O", "O", "O", "O", "O", "O", "Hf", "Hf", "Hf", "Hf", "Hf", "O", "O", "O", "O", "O", "Ni", "Ni", "Ni", "Ni", "Ni", "Ni", "Ni", "Ni", "Ni", "Ni", "Ni", "Ni", "Ni", "Ni", "Ni", "Ni", "Ni", "Ni", "Ni", "Ni", "Ni", "Ni", "Ni", "Ni", "Ni", "Ni", "Ni", "Ni", "Ni", "Ni", "Ni", "Ni", "Ni", "Ni", "Ni", "Ni", "Ni", "Ni", "Ni", "Ni", "Ni", "Ni", "Ni", "Ni", "Ni", "Ni", "Ni", "Ni"], "positions_angstrom": [[-1.844, 7.14, 5.5], [-1.844, 10.708, 5.5], [-5.413, 10.708, 5.5], [1.724, 3.571, 5.5], [-1.844, 3.571, 5.5], [-3.631, 7.139, 6.44], [-3.631, 10.708, 6.44], [3.506, 3.571, 6.44], [-0.062, 3.571, 6.44], [-0.062, 7.139, 6.44], [-3.628, 8.924, 7.374], [-3.628, 12.492, 7.374], [-0.059, 1.786, 7.374], [-0.059, 5.355, 7.374], [-0.059, 8.924, 7.374], [-1.828, 7.139, 8.092], [-1.828, 10.708, 8.092], [-5.396, 10.708, 8.092], [1.741, 3.57, 8.092], [-1.828, 3.57, 8.092], [-1.78, 8.923, 9.068], [-5.349, 8.923, 9.068], [-5.349, 12.492, 9.068], [1.788, 5.355, 9.068], [-1.78, 5.355, 9.068], [-3.569, 8.922, 10.091], [-3.569, 12.49, 10.091], [-0.0, 1.784, 10.091], [-0.0, 5.353, 10.091], [-3.569, 5.353, 10.091], [-1.769, 7.15, 10.69], [-1.806, 10.654, 10.773], [-5.335, 10.733, 10.758], [1.773, 3.544, 10.712], [-1.784, 3.567, 10.72], [-3.553, 7.15, 11.624], [-3.575, 10.674, 11.796], [-7.138, 10.649, 11.631], [-0.002, 3.495, 11.692], [0.001, 7.168, 11.679], [-3.852, 8.83, 12.66], [-3.386, 12.526, 12.684], [-0.109, 1.673, 12.73], [-0.012, 5.343, 12.644], [0.069, 8.99, 12.735], [-1.688, 7.217, 13.344], [-2.045, 10.575, 13.56], [-5.176, 10.775, 13.532], [1.612, 3.465, 13.381], [-1.781, 3.551, 13.342], [-1.692, 8.877, 14.507], [-5.372, 8.894, 14.313], [1.695, 1.78, 14.489], [1.746, 5.3, 14.207], [-1.76, 5.378, 14.184], [-3.543, 8.463, 15.159], [-3.62, 12.916, 15.188], [-0.174, 1.91, 15.401], [-0.016, 5.393, 15.169], [0.19, 8.682, 15.391], [-4.755, 15.457, 16.995], [-4.138, 13.045, 16.986], [-10.744, 21.399, 17.078], [-8.432, 20.828, 17.119], [-7.789, 18.466, 16.996], [-7.184, 16.068, 17.02], [-3.005, 17.226, 16.989], [-2.346, 14.821, 17.107], [-8.953, 23.175, 17.136], [-6.645, 22.615, 16.964], [-6.043, 20.222, 16.985], [-5.385, 17.83, 17.171], [-4.344, 16.795, 19.048], [-3.766, 14.412, 19.026], [-10.308, 22.734, 19.053], [-7.913, 22.146, 19.058], [-7.33, 19.765, 19.044], [-6.752, 17.386, 19.041], [-6.123, 15.008, 18.945], [-1.954, 16.224, 19.005], [-8.52, 24.539, 19.062], [-9.719, 20.343, 19.036], [-5.545, 21.55, 18.93], [-4.941, 19.201, 19.035], [-3.927, 18.153, 20.997], [-3.332, 15.774, 20.997], [-2.738, 13.394, 20.997], [-7.496, 23.506, 20.997], [-6.901, 21.126, 20.997], [-6.306, 18.747, 20.997], [-5.711, 16.368, 20.997], [-5.117, 13.989, 20.997], [-4.522, 11.61, 20.997], [-9.28, 21.721, 20.997], [-8.685, 19.342, 20.997], [-8.091, 16.963, 20.997], [-4.72, 15.377, 22.998], [-4.125, 12.998, 22.998], [-10.668, 21.325, 22.998], [-8.289, 20.73, 22.998], [-7.694, 18.351, 22.998], [-7.099, 15.972, 22.998], [-2.936, 17.161, 22.998], [-2.341, 14.782, 22.998], [-8.884, 23.109, 22.998], [-6.504, 22.514, 22.998], [-5.91, 20.135, 22.998], [-5.315, 17.756, 22.998]]}, "structure_relaxed_by_DFT": {"cell_angstrom": [[3.569, 3.569, 0.0], [-7.137, 10.706, 0.0], [0.0, 0.0, 28.498]], "elements": ["O", "O", "O", "O", "O", "Hf", "Hf", "Hf", "Hf", "Hf", "O", "O", "O", "O", "O", "O", "O", "O", "O", "O", "Hf", "Hf", "Hf", "Hf", "Hf", "O", "O", "O", "O", "O", "O", "O", "O", "O", "O", "Hf", "Hf", "Hf", "Hf", "Hf", "O", "O", "O", "O", "O", "O", "O", "O", "O", "O", "Hf", "Hf", "Hf", "Hf", "Hf", "O", "O", "O", "O", "O", "Ni", "Ni", "Ni", "Ni", "Ni", "Ni", "Ni", "Ni", "Ni", "Ni", "Ni", "Ni", "Ni", "Ni", "Ni", "Ni", "Ni", "Ni", "Ni", "Ni", "Ni", "Ni", "Ni", "Ni", "Ni", "Ni", "Ni", "Ni", "Ni", "Ni", "Ni", "Ni", "Ni", "Ni", "Ni", "Ni", "Ni", "Ni", "Ni", "Ni", "Ni", "Ni", "Ni", "Ni", "Ni", "Ni", "Ni", "Ni"], "positions_angstrom": [[-1.844, 7.14, 5.5], [-1.844, 10.708, 5.5], [-5.413, 10.708, 5.5], [1.724, 3.571, 5.5], [-1.844, 3.571, 5.5], [-3.631, 7.139, 6.44], [-3.631, 10.708, 6.44], [3.506, 3.571, 6.44], [-0.062, 3.571, 6.44], [-0.062, 7.139, 6.44], [-3.628, 8.924, 7.374], [-3.628, 12.492, 7.374], [-0.059, 1.786, 7.374], [-0.059, 5.355, 7.374], [-0.059, 8.924, 7.374], [-1.828, 7.139, 8.092], [-1.828, 10.708, 8.092], [-5.396, 10.708, 8.092], [1.741, 3.57, 8.092], [-1.828, 3.57, 8.092], [-1.78, 8.923, 9.068], [-5.349, 8.923, 9.068], [-5.349, 12.492, 9.068], [1.788, 5.355, 9.068], [-1.78, 5.355, 9.068], [-3.569, 8.922, 10.091], [-3.569, 12.49, 10.091], [0.0, 1.784, 10.091], [0.0, 5.353, 10.091], [-3.569, 5.353, 10.091], [-1.768, 7.155, 10.672], [-1.804, 10.649, 10.742], [-5.348, 10.722, 10.723], [1.783, 3.549, 10.697], [-1.784, 3.572, 10.703], [-3.554, 7.149, 11.632], [-3.586, 10.665, 11.788], [-7.136, 10.656, 11.666], [0.003, 3.521, 11.703], [-0.0, 7.178, 11.701], [-3.87, 8.828, 12.619], [-3.495, 12.506, 12.674], [-0.054, 1.705, 12.714], [-0.018, 5.36, 12.612], [0.062, 8.998, 12.726], [-1.687, 7.226, 13.313], [-2.062, 10.579, 13.511], [-5.238, 10.728, 13.456], [1.652, 3.519, 13.35], [-1.763, 3.558, 13.328], [-1.671, 8.897, 14.486], [-5.36, 8.872, 14.326], [1.736, 1.77, 14.385], [1.782, 5.321, 14.238], [-1.742, 5.394, 14.178], [-3.508, 8.417, 15.076], [-3.623, 12.899, 15.136], [-0.088, 1.86, 15.353], [-0.0, 5.395, 15.11], [0.205, 8.664, 15.345], [-4.769, 15.448, 16.991], [-4.151, 13.042, 16.976], [-10.751, 21.378, 17.057], [-8.445, 20.825, 17.083], [-7.802, 18.436, 16.988], [-7.172, 16.043, 17.002], [-2.997, 17.232, 16.969], [-2.342, 14.815, 17.061], [-8.953, 23.174, 17.105], [-6.632, 22.58, 16.947], [-6.035, 20.206, 16.983], [-5.388, 17.827, 17.147], [-4.358, 16.804, 19.032], [-3.764, 14.414, 19.013], [-10.314, 22.734, 19.038], [-7.925, 22.151, 19.038], [-7.348, 19.778, 19.022], [-6.753, 17.389, 19.029], [-6.122, 15.004, 18.946], [-1.974, 16.211, 18.995], [-8.529, 24.538, 19.037], [-9.727, 20.352, 19.02], [-5.547, 21.548, 18.946], [-4.952, 19.191, 19.021], [-3.946, 18.166, 21.0], [-3.351, 15.787, 21.0], [-2.756, 13.408, 21.0], [-7.514, 23.519, 21.0], [-6.92, 21.14, 21.0], [-6.325, 18.761, 21.0], [-5.73, 16.381, 21.0], [-5.135, 14.002, 21.0], [-4.54, 11.623, 21.0], [-9.299, 21.734, 21.0], [-8.704, 19.355, 21.0], [-8.109, 16.976, 21.0], [-4.739, 15.39, 23.002], [-4.144, 13.011, 23.002], [-10.686, 21.338, 23.002], [-8.307, 20.743, 23.002], [-7.713, 18.364, 23.002], [-7.118, 15.985, 23.002], [-2.954, 17.174, 23.002], [-2.36, 14.796, 23.002], [-8.902, 23.122, 23.002], [-6.523, 22.527, 23.002], [-5.928, 20.148, 23.002], [-5.334, 17.769, 23.002]]}, "run_times": ["search of a film's placings with PET-MAD (108 atoms): 70 s on 16 vCPUs (Intel Xeon).", "r²SCAN+rVV10 relaxation of a slab (108 atoms): 780 s on 60 vCPUs (Intel Xeon).", "r²SCAN+rVV10 relaxation of a slab, 4 runs (48 to 60 atoms): 52 to 464 s each on 16 vCPUs (AMD EPYC).", "r²SCAN+rVV10 levels of a slab (108 atoms): 119 s on 60 vCPUs (AMD EPYC)."]}